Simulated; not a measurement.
{"formula": "Ba2BiCoO5", "space_group": "Cmc2_1", "property": "altermagnetism and spin splitting", "method": {"name": "r²SCAN+U (U = 2.3 eV on Co)", "program": "dft", "known_error": "Its classing of a given order agreed with a second analysis for all 137 antiferromagnets in our tests, so it is as sure as the calculated order and structure."}, "notes": ["The values leave out spin–orbit coupling.", "The remaining notes are on the crystal's structure and ground state.", "In our tests on oxides, the gap in r²SCAN with a U missed measured ones by 0.5 eV on average, and was about as often too wide as too narrow.", "r²SCAN+U can choose the wrong magnetic order, or give one to a crystal that really has none."], "structure": {"cell": {"a": 3.574, "b": 14.265, "c": 12.275}, "sites": [["Ba", "4a", 0, 0.0817, 0], ["Ba", "4a", 0, 0.1565, 0.3062], ["Bi", "4a", 0, 0.1964, 0.5827], ["Co", "4a", 0, 0.4542, 0.2425], ["O", "4a", 0, 0.0151, 0.6889], ["O", "4a", 0, 0.2625, 0.9626], ["O", "4a", 0, 0.3273, 0.2088], ["O", "4a", 0, 0.334, 0.6371], ["O", "4a", 0, 0.4875, 0.874]], "relaxed_in": "r²SCAN+U (U = 2.3 eV on Co)", "starting_structure": "a calculated one from the Alexandria database"}, "values": {"is_altermagnet": false, "largest_spin_moment_within_a_sphere_μB": 2.75, "best_other_order_less_best_altermagnet_meV_per_magnetic_atom": -52}, "ground_state": {"method": "r²SCAN+U", "program": "dft", "energy_above_hull_meV_per_atom": 76, "magnetic_order": "antiferromagnetic"}, "notes_on_the_results": {"notes": ["In the calculated order, spins are opposed in all of the Co–Co pairs at 3.57 Å. The real crystal's pattern can be another.", "It isn't an altermagnet, since a translation takes one spin's atoms to the other's, which makes the two spins' bands the same at every k-point. Of the orders that were searched, the best altermagnet lies 52 meV per Co higher. That compares the best order of each sort on the structure and k-points of the search's rougher runs, and so leaves out what each gains by relaxing."]}}